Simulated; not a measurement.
{"formula": "ZrOTe", "space_group": "P4/nmm", "property": "self-trapping of a carrier as a small polaron", "of": {"carrier": "electron"}, "method": {"name": "r²SCAN+rVV10 supercell at one k-point, searched from several distortions in PBEsol, with the carrier's self-interaction avoided by taking its energy from an orbital of the distorted, neutral cell and its forces from a run with a twentieth of it", "program": "VASP 6.6.1, with our DFT code for the permittivities", "known_error": "In 34 cases in oxides and halides, of which only three were free holes, it agreed with measurement on whether a carrier traps itself."}, "notes": ["A starting distortion around a single atom was calculated for Zr, and for no other element.", "The values leave out spin–orbit coupling.", "The remaining notes are on the crystal's structure and ground state.", "With spin–orbit coupling a gap in r²SCAN+rVV10 is usually too narrow, so it needn't be nearer the real one than the gap without."], "caution": "The crystal's structure or ground state is in some doubt; see the notes after the results.", "values": {"trapping_energy_eV": 0.0}, "structure": {"origin_choice": 2, "cell": {"a": 3.646, "c": 8.987}, "sites": [["Zr", "2c", 0.25, 0.25, 0.1334], ["O", "2a", 0.75, 0.25, 0], ["Te", "2c", 0.25, 0.25, 0.6818]], "relaxed_in": "r²SCAN+rVV10", "starting_structure": "a calculated one from the Alexandria database"}, "ground_state": {"method": "r²SCAN+rVV10", "program": "our DFT code", "energy_above_hull_meV_per_atom": 21, "magnetic_order": "none"}, "notes_on_the_results": {"notes": ["The supercell has 48 atoms, and its images lie 10.3 Å apart. In that cell, at one mean-value k-point, away from Γ, VASP relaxed two starting distortions with PBEsol, in which none bound the electron, and then the likeliest of them with r²SCAN+rVV10. In r²SCAN+rVV10, at that k-point, the undistorted cell's lowest empty orbital is 90% on Zr, counting only what lies within spheres about the atoms, which would miss much of it if it is s-like.", "No self-trapped electron was found. From the likeliest starting structure it spread too far to count as localised in both functionals, even when the forces that it exerts on the atoms were artificially increased. So the trapping energy is given as 0. A large polaron, wider than the cell, isn't ruled out.", "The remaining notes are on the crystal's structure and ground state.", "At its size, the gap in r²SCAN+rVV10 is typically 20 to 40% too narrow, by our tests, and can be under half the real one."]}, "run_times": {"this_property": ["Our DFT code, r²SCAN single point, 2 runs (6 atoms): 6 s (100 k-points) and 6 s (294 k-points) on 4 vCPUs (AMD EPYC).", "Our DFT code, r²SCAN single point with band energies, 2 runs (6 atoms, 196 k-points): 7 s (bands at 17 k-points) and 11 s (bands at 123 k-points) on 4 vCPUs (AMD EPYC).", "Our DFT code, r²SCAN DFPT Γ-point phonons, permittivity and Born charges with their ground state (6 atoms, 196 k-points, 1,176-point k-mesh for the density and further k-points of its own for the field's response): 56 s on 16 vCPUs (Intel Xeon).", "pydefect, finite-size charge corrections: 2 s on 4 vCPUs (Intel Xeon)."]}}